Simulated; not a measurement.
{"formula": "Li3FeH7", "space_group": "Cm", "property": "spin–orbit splittings at the band edges", "method": {"name": "r²SCAN with spin–orbit coupling", "program": "dft", "known_error": "In our tests on 11 semiconductors with no atom heavier than tellurium, r²SCAN's split-off energies were typically 5% under the measured ones (in Carrier and Wei, arXiv:cond-mat/0403409), while its gaps are usually too narrow, and its spin splittings have had only one test against measurement (Sakano et al., arXiv:1205.3005)."}, "notes": ["The bands, and so the gap, were made self-consistent with spin–orbit coupling, with no atom moved.", "Coordinates of k are in the reciprocal axes of the conventional cell.", "The remaining notes are on the crystal's structure and ground state.", "The gap in r²SCAN is typically 20 to 30% too narrow, by our tests.", "r²SCAN puts the magnetic metals Cr, Fe and Co too low in energy beside many of their compounds, so this crystal's energy above the hull may be too high."], "caution": "Some of these results are doubtful; see the notes after them.", "values": {"r²SCAN_gap_without_the_coupling_eV": 2.57, "r²SCAN_gap_with_the_coupling_eV": 2.55, "valence_top_at": "zone-boundary point k = (0, 0, 0.5)", "conduction_bottom_at": "zone-boundary point k = (1, 0, −0.5)", "valence_spin_splitting_meV": 0, "valence_spin_splitting_coefficient_α_eV_Å": "under 0.05", "conduction_spin_splitting_meV": 0, "conduction_spin_splitting_coefficient_α_eV_Å": 0.05}, "structure": {"cell": {"a": 6.607, "b": 6.784, "c": 4.647, "beta": 134.02}, "sites": [["Li", "2a", 0, 0, 0], ["Li", "4b", 0.0214, 0.271, 0.5045], ["Fe", "2a", 0.5148, 0, 0.9835], ["H", "2a", 0.2419, 0, 0.8907], ["H", "2a", 0.3301, 0, 0.5233], ["H", "2a", 0.699, 0, 0.4468], ["H", "4b", 0.2293, 0.3769, 0.0419], ["H", "4b", 0.4463, 0.2164, 0.9649]], "relaxed_in": "r²SCAN", "starting_structure": "a calculated one from the Alexandria database"}, "ground_state": {"method": "r²SCAN", "program": "dft", "energy_above_hull_meV_per_atom": 44, "magnetic_order": "none"}, "notes_on_the_results": {"notes": ["r²SCAN's gap with the coupling, 2.55 eV, is well under HSE06's with spin–orbit coupling, 4.39, which can make the spin splittings many times too large.", "Without the coupling, neither edge is a threefold level that lies clear of the other bands, so no split-off energy is given.", "Spins at the valence edge: the band's two branches lie within 1 meV of each other. Near the zone-boundary point k = (0, 0, 0.5) they have no splitting that is linear in k, or one with a coefficient under 0.05 eV Å. The fit gives about 0.008, which is too small to be resolved here.", "Spins at the conduction edge: the band's two branches lie within 1 meV of each other. Near the zone-boundary point k = (1, 0, −0.5) they part by 2αk, with a linear coefficient α of 0.05 eV Å along [0 1 0] and next to nothing across it. The spins keep mostly to one axis, roughly along [1 0 2]. Their component along it makes up 95% of their squared length, with each direction of k weighted by its splitting squared. Rashba's pattern makes up 35% of the spins' squared length, with the same weights."]}, "run_times": {"this_property": ["r²SCAN+SOC single point with band energies (11 atoms, 5×5×5 k-mesh, with a search for the band edges over many further k-points): 12 s on 16 vCPUs (Intel Xeon)."]}}